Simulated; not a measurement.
{"step": "Al(acac)(CH3)* → Al(acac)* + CH3*", "abbreviations": {"acac": "acetylacetonate, C5H7O2"}, "face": "Ni₂Al₃(10-11)", "about": "Part of a network of reactions for the thermal atomic layer deposition of Ni2Al3 on itself. The slab was cut from the crystal at rev-vdW-DF2's lattice (a = 4.023, c = 4.895 Å), and is 8.5 Å thick, with its lowest 56% of atoms held and Al outermost. In rev-vdW-DF2 it had the lowest surface energy of 27 endings of 9 low-index faces that aren't polar, each in its smallest cell, at chemical potentials midway between those of the film's equilibria with its two neighbouring solids. In rev-vdW-DF2's tests of this slab with Cl, CO and an adatom, a finer k-mesh than the energies' moved an energy of adsorption by up to 0.01 eV (0.9%), a wider cell (where the site was the same) by 0.01 eV (0.9%), and more held layers by 0.04 eV (2.9%), where the percentages are of those energies' mean size.", "method": "Plane-wave PAW DFT in our DFT code. rev-vdW-DF2 made the structures and vibrations, from starts that learned potentials proposed, and r²SCAN+rVV10, optB88-vdW and RPBE are single points on those structures. optB88-vdW is close kin to rev-vdW-DF2, so their agreement shows little, and RPBE has no dispersion, so it binds large fragments too weakly. A star marks what is adsorbed. Each fragment is alone in its cell on a clean face, where a film that grows is crowded and rough. Energies are electronic, with no zero-point energy unless they say so. The slab is Al60Ni30, with its lowest 50 atoms held, in a cell of 1.21 nm² by 27.5 Å, with a dipole correction. Its k-mesh is 2×2 shifted for structures and 3×3 for energies, which are extrapolated from a Gaussian smearing of 0.2 eV. Each energy had a search for lower electronic states. rev-vdW-DF2's also tested for a magnet, and the other methods have spin only where it found one. Wavenumbers are with the slab held still, so by the reduced mass the stretch of a bond to one of its atoms is too low, by up to about half where that atom is much the lighter. Reactants and products are each at their lowest found, and apart, from runs that aren't among those timed here. Atoms count as bonded within 1.22 times the sum of their covalent radii plus 0.1 Å, and hollows of different stacking aren't told apart.", "search": "The learned potential PET-MAD began 18 scans and 40 guesses with the bonds half made, and refined the lowest, which it also tried at 24 other places. Another learned potential climbed from 32 copies of the lowest tops. DFT tried 2 of the lowest paths, and a lower one may exist. Moves between sites and conformers are taken to be faster than the step. One calculator jumped between all these structures, which is the likely cause of any warning on its trajectory's energy.", "known_errors": ["Against 15 barriers of small molecules on Ru, Rh, Ir and NiAl, derived from measurements (three are those of functionals that match molecular beams, one of them RPBE), the mean absolute error was 0.41 eV (46% of the mean size) in rev-vdW-DF2, 0.50 (55%) in r²SCAN+rVV10, 0.35 (39%) in optB88-vdW and 0.16 (18%) in RPBE. On average rev-vdW-DF2 put the 7 from the gas 0.56 eV (77%) too low, the 5 splittings on the surface 0.29 eV (31%) too low and the 3 recombinations 0.28 eV (22%) too high. In rev-vdW-DF2, 29 differences between them of over 0.2 eV (0.87 on average) were 58% off, and 86% had the right sign. So rev-vdW-DF2 missed our pass mark (0.2 eV and 25%, with differences under 50% off and 85% right in sign). RPBE met it. Trends between faces are barely tested. No measured case had a halogen, a precursor or a large ligand, or was on Mo or a silicide.", "In all 26 whole reactions that were checked against tabulated enthalpies (of metal halides, carbonyls and RuO₄), all four methods put the way from the gaseous precursor to the film too far uphill, by a mean 1.6 to 1.9 eV a molecule (47% to 57% of the mean size). Their spread doesn't show this error, and how it's shared among the steps is unknown.", "A random 162 steps were searched again on PET-MAD alone, about three times as hard and from another seed. In rev-vdW-DF2 its top was over 0.1 eV lower (about 14% of a typical barrier) in 24, and that much higher in 11. Only 10 of the lower ones were converged saddles that lead to the products, and those were at most 0.5 eV lower.", "As a test of the program alone, VASP made r²SCAN+rVV10 single points on the same structures for 1099 steps of smaller fragments without spin. Its barriers differed from our DFT code's by a mean 0.004 eV (0.6% of their mean size), and by at most 0.03."], "outcome": "On the lowest proposed path DFT couldn't converge this step's saddle, so the barrier is only an estimate, which may be too high or too low. The top is no stationary point: DFT relaxed it with its reacting coordinates held where PET-MAD's path was highest, and with springs on any other bond within the adsorbate that was about to part. ", "reaction_energy_eV": {"rev-vdW-DF2": 0.38, "r²SCAN+rVV10": 0.53, "optB88-vdW": 0.37, "RPBE": 0.49, "range": "0.16 eV, 36% of their mean size (0.16 eV without RPBE)", "signs": "agree"}, "in_rev-vdW-DF2": {"apart": {"Al(acac)(CH3)*": "Al to 2 Al; O to 1 Al (×2); C to 1 Al", "Al(acac)*": "Al to 2 Al; O to 1 Al (×2); C to 1 Al", "CH3*": "C to 1 Al"}, "at_the_top": {"bonds_to_the_slab_Å": {"Al1–Al(s)": [2.85, 2.87], "C2–Al(s)": [2.19, 2.32], "C10–Al(s)": [2.14], "O11–Al(s)": [1.87], "O19–Al(s)": [1.9]}, "own_bonds_Å": {"C6–C10": 1.52, "Al1–O11": 1.89, "C10–O11": 1.49, "C10–C12": 1.48, "C12–C14": 1.35, "C14–C15": 1.49, "Al1–O19": 1.92, "C14–O19": 1.41}, "bader_charge_e": -2.45, "bader_charges_e": {"Al1": 1.0, "C2": -0.83, "C6": 0.03, "C10": -0.1, "O11": -1.44, "C12": -0.06, "C14": 0.36, "C15": 0.04, "O19": -1.46}, "work_function_eV": {"clean": 3.87, "with_it": 3.61}, "largest_move_of_a_slab_atom_Å": 0.55, "structure_Å": "Al1 0.00 0.00 2.25; C2 2.44 -2.53 1.95; H3 1.68 -3.09 2.53; H4 2.16 -1.47 2.17; H5 3.43 -2.61 2.43; C6 -3.69 1.18 3.06; H7 -3.10 1.31 3.99; H8 -4.70 0.84 3.34; H9 -3.78 2.17 2.59; C10 -3.03 0.18 2.11; O11 -1.68 0.72 1.78; C12 -2.90 -1.15 2.74; H13 -3.75 -1.46 3.36; C14 -1.87 -2.03 2.68; C15 -1.77 -3.30 3.47; H16 -0.97 -3.21 4.23; H17 -1.51 -4.14 2.81; H18 -2.72 -3.52 3.98; O19 -0.71 -1.76 1.94; Al(s) 1.37 1.33 0.11; Al(s) -1.34 1.06 -0.03; Al(s) 2.68 -3.86 0.23; Al(s) 2.23 -1.25 0.03; Al(s) -4.05 0.00 0.24; Al(s) -0.80 -2.19 0.09"}}, "run_times": ["a search for a fragment's poses with the learned potential PET-MAD (109 atoms): 1,089 s on 16 vCPUs (AMD EPYC).", "a search for a step's saddles with the learned potential PET-MAD (109 atoms): 1,639 s on 16 vCPUs (AMD EPYC).", "rev-vdW-DF2 search for a saddle and its ends in our DFT code, with the learned potential PET-MAD choosing the steps, 2 runs (109 atoms): 1,231 to 4,312 s each on 16 vCPUs (AMD EPYC, Intel Xeon).", "rev-vdW-DF2 relaxation of a slab in our DFT code (90 atoms): 31 s on 16 vCPUs (AMD EPYC).", "rev-vdW-DF2 single point on a slab in our DFT code, with a search for lower electronic states, 3 runs (90 to 109 atoms): 22 to 1,007 s each on 16 vCPUs (AMD EPYC, Intel Xeon).", "r²SCAN+rVV10 single point on a slab in our DFT code, with a search for lower electronic states, 2 runs (90 to 109 atoms): 160 to 209 s each on 16 vCPUs (AMD EPYC, Intel Xeon).", "optB88-vdW single point on a slab in our DFT code, with a search for lower electronic states, 2 runs (90 to 109 atoms): 66 to 123 s each on 16 vCPUs (Intel Xeon).", "RPBE single point on a slab in our DFT code, with a search for lower electronic states, 2 runs (90 to 109 atoms): 36 to 205 s each on 16 vCPUs (AMD EPYC, Intel Xeon).", "searches for saddles and their ends with a learned potential, and not DFT (109 atoms): 36 s on one shared H100.", "rev-vdW-DF2 force constants of an adsorbate by finite differences in our DFT code, 4 runs (109 atoms): 512 to 940 s each on 16 vCPUs (AMD EPYC, Intel Xeon)."]}